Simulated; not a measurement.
{"series": "HCl splitting across the bonds of amorphous GeSe₂", "what_changes": "the bond", "about": "These values are gathered from the members' own records, and the series may have further members that aren't given here. A pair of members is compared in the methods that have both. The methods disagree on it if two put it in opposite orders, each by more than any stated margin, and it's otherwise too close to tell if one is within that margin. Signs are counted likewise. A percentage is null where the mean size is within the margin. Agreement between methods doesn't show that they're right.", "quantities": [{"quantity": "the lowest top over the free gas, in eV", "methods_and_checks": ["Plane-wave PAW DFT in VASP 6.6.1, at Γ, in periodic amorphous cells with no surface, which a learned potential quenched or annealed and DFT relaxed. The learned potential PET-MAD searched the bonds, and r²SCAN+rVV10 repeated a few. The other methods are single points at its structures. A molecule H–Y splits across a bond M–X, to give M–Y and X–H. It reacts, with no second one to help it, and energies have no zero-point term. A top is a path's highest saddle, and its barrier counts from the lowest minimum found before it, inside the film. A lowest value is among the few bonds that DFT repeated, and a typical one is a mean over about three near the potential's median. Energies over the free gas include the strain of making room in a cell of fixed volume, which a surface would spare, and which can outweigh the bonds' own energies in a dense film or for a large molecule. At a metal, Y usually ends among several cations, of which M is only one and needn't be the nearest, so a film's different bonds can give much the same products. In a silicate X may have no second Si, so that the reaction there cuts no bridge between two Si. These reactions missed our thin check against measurements: the lowest energies of reaction were about 1.1 eV (530%) too low, the measured ones lay between our lowest and typical ones, and one of three orders was wrong. In small molecules all four functionals put such tops about 0.2 eV (15%) under CCSD(T)'s, so their agreement doesn't bound the error. A typical value is also unsure by about 0.2 eV (11 to 27%), from the choice of bonds. In films with a metal, a harder search moved values by up to 0.4 eV (about half their size), and a large molecule's typical ones by far more."], "members": [{"member": "Ge–Se", "r²SCAN+rVV10": 0.25, "r²SCAN": 0.52, "rev-vdW-DF2": 0.14, "PBE0-D3(BJ)": 0.17}, {"member": "Se–Se", "note": "M and X stay bonded.", "r²SCAN+rVV10": 0.97, "r²SCAN": 1.22, "rev-vdW-DF2": 0.85, "PBE0-D3(BJ)": 1.09}], "agreement": {"margin": 0.1, "all methods": {"on_each_member's_sign": {"agree": 2, "disagree": 0}, "on_each_pair's_order": {"agree": 1, "disagree": 0}}, "r²SCAN against r²SCAN+rVV10": {"on_each_member's_sign": {"agree": 2, "disagree": 0}, "on_each_pair's_order": {"agree": 1, "disagree": 0}, "mean_difference": 0.26, "mean_absolute_difference_as_percent_of_the_mean_size": 42.6, "mean_absolute_difference_in_changes_between_members_as_percent_of_their_mean_size": 2.8}, "rev-vdW-DF2 against r²SCAN+rVV10": {"on_each_member's_sign": {"agree": 2, "disagree": 0}, "on_each_pair's_order": {"agree": 1, "disagree": 0}, "mean_difference": -0.115, "mean_absolute_difference_as_percent_of_the_mean_size": 18.9, "mean_absolute_difference_in_changes_between_members_as_percent_of_their_mean_size": 1.4}, "PBE0-D3(BJ) against r²SCAN+rVV10": {"on_each_member's_sign": {"agree": 2, "disagree": 0}, "on_each_pair's_order": {"agree": 1, "disagree": 0}, "mean_difference": 0.02, "mean_absolute_difference_as_percent_of_the_mean_size": 16.4, "mean_absolute_difference_in_changes_between_members_as_percent_of_their_mean_size": 27.8}}}, {"quantity": "the barrier at the bond with the lowest top, in eV", "methods_and_checks": ["Plane-wave PAW DFT in VASP 6.6.1, at Γ, in periodic amorphous cells with no surface, which a learned potential quenched or annealed and DFT relaxed. The learned potential PET-MAD searched the bonds, and r²SCAN+rVV10 repeated a few. The other methods are single points at its structures. A molecule H–Y splits across a bond M–X, to give M–Y and X–H. It reacts, with no second one to help it, and energies have no zero-point term. A top is a path's highest saddle, and its barrier counts from the lowest minimum found before it, inside the film. A lowest value is among the few bonds that DFT repeated, and a typical one is a mean over about three near the potential's median. Energies over the free gas include the strain of making room in a cell of fixed volume, which a surface would spare, and which can outweigh the bonds' own energies in a dense film or for a large molecule. At a metal, Y usually ends among several cations, of which M is only one and needn't be the nearest, so a film's different bonds can give much the same products. In a silicate X may have no second Si, so that the reaction there cuts no bridge between two Si. These reactions missed our thin check against measurements: the lowest energies of reaction were about 1.1 eV (530%) too low, the measured ones lay between our lowest and typical ones, and one of three orders was wrong. In small molecules all four functionals put such tops about 0.2 eV (15%) under CCSD(T)'s, so their agreement doesn't bound the error. A typical value is also unsure by about 0.2 eV (11 to 27%), from the choice of bonds. In films with a metal, a harder search moved values by up to 0.4 eV (about half their size), and a large molecule's typical ones by far more."], "members": [{"member": "Ge–Se", "r²SCAN+rVV10": 0.67, "r²SCAN": 0.7, "rev-vdW-DF2": 0.57, "PBE0-D3(BJ)": 0.61}, {"member": "Se–Se", "note": "M and X stay bonded.", "r²SCAN+rVV10": 1.4, "r²SCAN": 1.41, "rev-vdW-DF2": 1.29, "PBE0-D3(BJ)": 1.55}], "agreement": {"margin": 0.1, "all methods": {"on_each_member's_sign": {"agree": 2, "disagree": 0}, "on_each_pair's_order": {"agree": 1, "disagree": 0}}, "r²SCAN against r²SCAN+rVV10": {"on_each_member's_sign": {"agree": 2, "disagree": 0}, "on_each_pair's_order": {"agree": 1, "disagree": 0}, "mean_difference": 0.02, "mean_absolute_difference_as_percent_of_the_mean_size": 1.9, "mean_absolute_difference_in_changes_between_members_as_percent_of_their_mean_size": 2.7}, "rev-vdW-DF2 against r²SCAN+rVV10": {"on_each_member's_sign": {"agree": 2, "disagree": 0}, "on_each_pair's_order": {"agree": 1, "disagree": 0}, "mean_difference": -0.105, "mean_absolute_difference_as_percent_of_the_mean_size": 10.1, "mean_absolute_difference_in_changes_between_members_as_percent_of_their_mean_size": 1.4}, "PBE0-D3(BJ) against r²SCAN+rVV10": {"on_each_member's_sign": {"agree": 2, "disagree": 0}, "on_each_pair's_order": {"agree": 1, "disagree": 0}, "mean_difference": 0.045, "mean_absolute_difference_as_percent_of_the_mean_size": 10.1, "mean_absolute_difference_in_changes_between_members_as_percent_of_their_mean_size": 28.8}}}, {"quantity": "the lowest energy of reaction, in eV", "methods_and_checks": ["Plane-wave PAW DFT in VASP 6.6.1, at Γ, in periodic amorphous cells with no surface, which a learned potential quenched or annealed and DFT relaxed. The learned potential PET-MAD searched the bonds, and r²SCAN+rVV10 repeated a few. The other methods are single points at its structures. A molecule H–Y splits across a bond M–X, to give M–Y and X–H. It reacts, with no second one to help it, and energies have no zero-point term. A top is a path's highest saddle, and its barrier counts from the lowest minimum found before it, inside the film. A lowest value is among the few bonds that DFT repeated, and a typical one is a mean over about three near the potential's median. Energies over the free gas include the strain of making room in a cell of fixed volume, which a surface would spare, and which can outweigh the bonds' own energies in a dense film or for a large molecule. At a metal, Y usually ends among several cations, of which M is only one and needn't be the nearest, so a film's different bonds can give much the same products. In a silicate X may have no second Si, so that the reaction there cuts no bridge between two Si. These reactions missed our thin check against measurements: the lowest energies of reaction were about 1.1 eV (530%) too low, the measured ones lay between our lowest and typical ones, and one of three orders was wrong. In small molecules all four functionals put such tops about 0.2 eV (15%) under CCSD(T)'s, so their agreement doesn't bound the error. A typical value is also unsure by about 0.2 eV (11 to 27%), from the choice of bonds. In films with a metal, a harder search moved values by up to 0.4 eV (about half their size), and a large molecule's typical ones by far more."], "members": [{"member": "Ge–Se", "r²SCAN+rVV10": -0.33, "r²SCAN": -0.09, "rev-vdW-DF2": -0.36, "PBE0-D3(BJ)": -0.29}, {"member": "Se–Se", "note": "M and X stay bonded.", "r²SCAN+rVV10": 0.16, "r²SCAN": 0.41, "rev-vdW-DF2": 0.11, "PBE0-D3(BJ)": 0.17}], "agreement": {"margin": 0.1, "all methods": {"on_each_member's_sign": {"agree": 1, "disagree": 0, "too_close_to_tell": 1}, "on_each_pair's_order": {"agree": 1, "disagree": 0}}, "r²SCAN against r²SCAN+rVV10": {"on_each_member's_sign": {"agree": 1, "disagree": 0, "too_close_to_tell": 1}, "on_each_pair's_order": {"agree": 1, "disagree": 0}, "mean_difference": 0.245, "mean_absolute_difference_as_percent_of_the_mean_size": 100.0, "mean_absolute_difference_in_changes_between_members_as_percent_of_their_mean_size": 2.0}, "rev-vdW-DF2 against r²SCAN+rVV10": {"on_each_member's_sign": {"agree": 2, "disagree": 0}, "on_each_pair's_order": {"agree": 1, "disagree": 0}, "mean_difference": -0.04, "mean_absolute_difference_as_percent_of_the_mean_size": 16.3, "mean_absolute_difference_in_changes_between_members_as_percent_of_their_mean_size": 4.1}, "PBE0-D3(BJ) against r²SCAN+rVV10": {"on_each_member's_sign": {"agree": 2, "disagree": 0}, "on_each_pair's_order": {"agree": 1, "disagree": 0}, "mean_difference": 0.025, "mean_absolute_difference_as_percent_of_the_mean_size": 10.2, "mean_absolute_difference_in_changes_between_members_as_percent_of_their_mean_size": 6.1}}}, {"quantity": "a typical top over the free gas, in eV", "methods_and_checks": ["Plane-wave PAW DFT in VASP 6.6.1, at Γ, in periodic amorphous cells with no surface, which a learned potential quenched or annealed and DFT relaxed. The learned potential PET-MAD searched the bonds, and r²SCAN+rVV10 repeated a few. The other methods are single points at its structures. A molecule H–Y splits across a bond M–X, to give M–Y and X–H. It reacts, with no second one to help it, and energies have no zero-point term. A top is a path's highest saddle, and its barrier counts from the lowest minimum found before it, inside the film. A lowest value is among the few bonds that DFT repeated, and a typical one is a mean over about three near the potential's median. Energies over the free gas include the strain of making room in a cell of fixed volume, which a surface would spare, and which can outweigh the bonds' own energies in a dense film or for a large molecule. At a metal, Y usually ends among several cations, of which M is only one and needn't be the nearest, so a film's different bonds can give much the same products. In a silicate X may have no second Si, so that the reaction there cuts no bridge between two Si. These reactions missed our thin check against measurements: the lowest energies of reaction were about 1.1 eV (530%) too low, the measured ones lay between our lowest and typical ones, and one of three orders was wrong. In small molecules all four functionals put such tops about 0.2 eV (15%) under CCSD(T)'s, so their agreement doesn't bound the error. A typical value is also unsure by about 0.2 eV (11 to 27%), from the choice of bonds. In films with a metal, a harder search moved values by up to 0.4 eV (about half their size), and a large molecule's typical ones by far more."], "members": [{"member": "Ge–Se", "note": "It's over 3 bonds.", "r²SCAN+rVV10": 1.01, "r²SCAN": 1.28, "rev-vdW-DF2": 0.82, "PBE0-D3(BJ)": 1.11}, {"member": "Se–Se", "note": "It's over 3 bonds. The potential found a path of this reaction's own at only 10 of 30 random bonds. M and X stay bonded at 1 of them. A doubt at one of them: At the top, the gap nearly closes, so a single determinant may be unreliable.", "r²SCAN+rVV10": 1.4, "r²SCAN": 1.66, "rev-vdW-DF2": 1.19, "PBE0-D3(BJ)": 1.56}], "agreement": {"margin": 0.1, "all methods": {"on_each_member's_sign": {"agree": 2, "disagree": 0}, "on_each_pair's_order": {"agree": 1, "disagree": 0}}, "r²SCAN against r²SCAN+rVV10": {"on_each_member's_sign": {"agree": 2, "disagree": 0}, "on_each_pair's_order": {"agree": 1, "disagree": 0}, "mean_difference": 0.265, "mean_absolute_difference_as_percent_of_the_mean_size": 22.0, "mean_absolute_difference_in_changes_between_members_as_percent_of_their_mean_size": 2.6}, "rev-vdW-DF2 against r²SCAN+rVV10": {"on_each_member's_sign": {"agree": 2, "disagree": 0}, "on_each_pair's_order": {"agree": 1, "disagree": 0}, "mean_difference": -0.2, "mean_absolute_difference_as_percent_of_the_mean_size": 16.6, "mean_absolute_difference_in_changes_between_members_as_percent_of_their_mean_size": 5.1}, "PBE0-D3(BJ) against r²SCAN+rVV10": {"on_each_member's_sign": {"agree": 2, "disagree": 0}, "on_each_pair's_order": {"agree": 1, "disagree": 0}, "mean_difference": 0.13, "mean_absolute_difference_as_percent_of_the_mean_size": 10.8, "mean_absolute_difference_in_changes_between_members_as_percent_of_their_mean_size": 15.4}}}, {"quantity": "a typical barrier, in eV", "methods_and_checks": ["Plane-wave PAW DFT in VASP 6.6.1, at Γ, in periodic amorphous cells with no surface, which a learned potential quenched or annealed and DFT relaxed. The learned potential PET-MAD searched the bonds, and r²SCAN+rVV10 repeated a few. The other methods are single points at its structures. A molecule H–Y splits across a bond M–X, to give M–Y and X–H. It reacts, with no second one to help it, and energies have no zero-point term. A top is a path's highest saddle, and its barrier counts from the lowest minimum found before it, inside the film. A lowest value is among the few bonds that DFT repeated, and a typical one is a mean over about three near the potential's median. Energies over the free gas include the strain of making room in a cell of fixed volume, which a surface would spare, and which can outweigh the bonds' own energies in a dense film or for a large molecule. At a metal, Y usually ends among several cations, of which M is only one and needn't be the nearest, so a film's different bonds can give much the same products. In a silicate X may have no second Si, so that the reaction there cuts no bridge between two Si. These reactions missed our thin check against measurements: the lowest energies of reaction were about 1.1 eV (530%) too low, the measured ones lay between our lowest and typical ones, and one of three orders was wrong. In small molecules all four functionals put such tops about 0.2 eV (15%) under CCSD(T)'s, so their agreement doesn't bound the error. A typical value is also unsure by about 0.2 eV (11 to 27%), from the choice of bonds. In films with a metal, a harder search moved values by up to 0.4 eV (about half their size), and a large molecule's typical ones by far more."], "members": [{"member": "Ge–Se", "note": "It's over 3 bonds.", "r²SCAN+rVV10": 0.93, "r²SCAN": 0.94, "rev-vdW-DF2": 0.76, "PBE0-D3(BJ)": 1.08}, {"member": "Se–Se", "note": "It's over 3 bonds. The potential found a path of this reaction's own at only 10 of 30 random bonds. M and X stay bonded at 1 of them. A doubt at one of them: At the top, the gap nearly closes, so a single determinant may be unreliable.", "r²SCAN+rVV10": 1.79, "r²SCAN": 1.81, "rev-vdW-DF2": 1.59, "PBE0-D3(BJ)": 1.99}], "agreement": {"margin": 0.1, "all methods": {"on_each_member's_sign": {"agree": 2, "disagree": 0}, "on_each_pair's_order": {"agree": 1, "disagree": 0}}, "r²SCAN against r²SCAN+rVV10": {"on_each_member's_sign": {"agree": 2, "disagree": 0}, "on_each_pair's_order": {"agree": 1, "disagree": 0}, "mean_difference": 0.015, "mean_absolute_difference_as_percent_of_the_mean_size": 1.1, "mean_absolute_difference_in_changes_between_members_as_percent_of_their_mean_size": 1.2}, "rev-vdW-DF2 against r²SCAN+rVV10": {"on_each_member's_sign": {"agree": 2, "disagree": 0}, "on_each_pair's_order": {"agree": 1, "disagree": 0}, "mean_difference": -0.185, "mean_absolute_difference_as_percent_of_the_mean_size": 13.6, "mean_absolute_difference_in_changes_between_members_as_percent_of_their_mean_size": 3.5}, "PBE0-D3(BJ) against r²SCAN+rVV10": {"on_each_member's_sign": {"agree": 2, "disagree": 0}, "on_each_pair's_order": {"agree": 1, "disagree": 0}, "mean_difference": 0.175, "mean_absolute_difference_as_percent_of_the_mean_size": 12.9, "mean_absolute_difference_in_changes_between_members_as_percent_of_their_mean_size": 5.8}}}, {"quantity": "a typical energy of reaction, in eV", "methods_and_checks": ["Plane-wave PAW DFT in VASP 6.6.1, at Γ, in periodic amorphous cells with no surface, which a learned potential quenched or annealed and DFT relaxed. The learned potential PET-MAD searched the bonds, and r²SCAN+rVV10 repeated a few. The other methods are single points at its structures. A molecule H–Y splits across a bond M–X, to give M–Y and X–H. It reacts, with no second one to help it, and energies have no zero-point term. A top is a path's highest saddle, and its barrier counts from the lowest minimum found before it, inside the film. A lowest value is among the few bonds that DFT repeated, and a typical one is a mean over about three near the potential's median. Energies over the free gas include the strain of making room in a cell of fixed volume, which a surface would spare, and which can outweigh the bonds' own energies in a dense film or for a large molecule. At a metal, Y usually ends among several cations, of which M is only one and needn't be the nearest, so a film's different bonds can give much the same products. In a silicate X may have no second Si, so that the reaction there cuts no bridge between two Si. These reactions missed our thin check against measurements: the lowest energies of reaction were about 1.1 eV (530%) too low, the measured ones lay between our lowest and typical ones, and one of three orders was wrong. In small molecules all four functionals put such tops about 0.2 eV (15%) under CCSD(T)'s, so their agreement doesn't bound the error. A typical value is also unsure by about 0.2 eV (11 to 27%), from the choice of bonds. In films with a metal, a harder search moved values by up to 0.4 eV (about half their size), and a large molecule's typical ones by far more."], "members": [{"member": "Ge–Se", "note": "It's over 3 bonds.", "r²SCAN+rVV10": 0.35, "r²SCAN": 0.62, "rev-vdW-DF2": 0.3, "PBE0-D3(BJ)": 0.29}, {"member": "Se–Se", "note": "It's over 3 bonds. The potential found a path of this reaction's own at only 10 of 30 random bonds. M and X stay bonded at 1 of them.", "r²SCAN+rVV10": 0.56, "r²SCAN": 0.82, "rev-vdW-DF2": 0.53, "PBE0-D3(BJ)": 0.52}], "agreement": {"margin": 0.1, "all methods": {"on_each_member's_sign": {"agree": 2, "disagree": 0}, "on_each_pair's_order": {"agree": 1, "disagree": 0}}, "r²SCAN against r²SCAN+rVV10": {"on_each_member's_sign": {"agree": 2, "disagree": 0}, "on_each_pair's_order": {"agree": 1, "disagree": 0}, "mean_difference": 0.265, "mean_absolute_difference_as_percent_of_the_mean_size": 58.2, "mean_absolute_difference_in_changes_between_members_as_percent_of_their_mean_size": 4.8}, "rev-vdW-DF2 against r²SCAN+rVV10": {"on_each_member's_sign": {"agree": 2, "disagree": 0}, "on_each_pair's_order": {"agree": 1, "disagree": 0}, "mean_difference": -0.04, "mean_absolute_difference_as_percent_of_the_mean_size": 8.8, "mean_absolute_difference_in_changes_between_members_as_percent_of_their_mean_size": 9.5}, "PBE0-D3(BJ) against r²SCAN+rVV10": {"on_each_member's_sign": {"agree": 2, "disagree": 0}, "on_each_pair's_order": {"agree": 1, "disagree": 0}, "mean_difference": -0.05, "mean_absolute_difference_as_percent_of_the_mean_size": 11.0, "mean_absolute_difference_in_changes_between_members_as_percent_of_their_mean_size": 9.5}}}]}